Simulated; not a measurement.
{"formula": "C12H12B2N4", "space_group": "P2_1/c", "property": "relaxed structure and formation energy", "method": {"name": "r²SCAN+rVV10", "program": "dft", "known_error": "On molecular and organic crystals with hydrogen in our tests, none with a Hubbard U, it put 14 formation energies 0.1 eV per atom below their measured enthalpies, and made volumes 5% too small, on average. Its competing phases and elements may have used any of our builds. Put on one zero, their energies agreed within 0.13 meV per atom in nine of ten, but about one magnetic run in fifty ended in another state."}, "notes": ["The hull is built from a list of measured and predicted phases of these elements, in the same method. Most of those were relaxed by a learned potential and then loosely by DFT, which in a few left the potential's cell as it was.", "The formation energy leaves out zero-point energy, which matters with so much hydrogen, and in our tests those of compounds rich in N–H bonds lay 0.06 to 0.19 eV per atom below their measured enthalpies.", "The cohesive energy is relative to free atoms, and not to free molecules.", "An organic compound can lie far above the hull and still keep, since its bonds change only over high barriers.", "The groups are judged by their atoms' distances, and leave out bonds to metals.", "A label such as C1 counts that element's sites, in the structure's order.", "The formation energy is relative to graphite, H₂ molecules, α-rhombohedral B and N₂ molecules.", "Our list of phases has no other structure of this formula, so none was compared.", "In a crystal of molecules, the gap in r²SCAN+rVV10 was typically 35 to 45% narrower than by G₀W₀ in our tests."], "values": {"formation_energy_eV_per_atom": -0.159, "energy_above_hull_meV_per_atom": 190, "cohesive_energy_eV_per_atom": 5.24, "band_gap_eV": 3.31, "gap_is_direct": false, "least_direct_gap_eV": 3.42, "density_g_per_cm3": 1.42, "volume_Å3_per_atom": 9.09, "magnetic_order": "none", "covalent_groups_of_non_metals_per_formula_unit": {"C12H12B2N4": 1}, "dimensions_of_bonding": 0, "is_polar": false, "nearest_neighbours_Å": {"H–N": 1.01, "C–H": 1.08, "C–N": 1.38, "B–N": 1.44}, "neighbours": {"C1, C2, C4 and C6": "1 H at 1.08 to 1.09 Å and 2 C at 1.39 to 1.40 Å (C–C–C 118 to 121°)", "C3 and C5": "1 N at 1.38 Å and 2 C at 1.39 to 1.41 Å", "H1, H2, H4 and H6": "1 C at 1.08 to 1.09 Å", "H3 and H5": "1 N at 1.01 Å", "B": "2 N at 1.44 and 1.45 Å (104° apart) and 1 B at 1.67 Å", "N1 and N2": "1 H at 1.01 Å, 1 C at 1.38 Å and 1 B at 1.44 to 1.45 Å (C–N–B 110°)"}, "lowest_mixture_of_other_formulas": [{"formula": "C", "share_of_atoms": 0.35}, {"formula": "NH3", "space_group": "P2_13", "share_of_atoms": 0.267, "formation_energy_eV_per_atom": -0.365, "structure_is_from": "the Materials Project"}, {"formula": "CH4", "space_group": "I-43m", "share_of_atoms": 0.25, "formation_energy_eV_per_atom": -0.258, "structure_is_from": "the Materials Project"}, {"formula": "BN", "space_group": "P6_3/mmc", "share_of_atoms": 0.133, "formation_energy_eV_per_atom": -1.409, "structure_is_from": "the Materials Project"}], "energy_above_that_mixture_meV_per_atom": 190}, "structure": {"cell": {"a": 5.653, "b": 7.31, "c": 13.194, "beta": 90.01}, "sites": [["C", "4e", 0.0165, 0.1567, 0.2466], ["C", "4e", 0.038, 0.1282, 0.1424], ["C", "4e", 0.197, 0.0943, 0.3089], ["C", "4e", 0.2362, 0.0402, 0.1018], ["C", "4e", 0.3985, 0.0071, 0.2678], ["C", "4e", 0.4193, 0.5206, 0.664], ["H", "4e", 0.103, 0.676, 0.4068], ["H", "4e", 0.1373, 0.7243, 0.2219], ["H", "4e", 0.0984, 0.1574, 0.4574], ["H", "4e", 0.2495, 0.0205, 0.0205], ["H", "4e", 0.3036, 0.111, 0.6663], ["H", "4e", 0.4277, 0.0901, 0.867], ["B", "4e", 0.4437, 0.014, 0.4419], ["N", "4e", 0.2223, 0.0986, 0.4132], ["N", "4e", 0.4546, 0.041, 0.6532]], "relaxed_in": "r²SCAN+rVV10", "before_relaxation": {"source": "a measured one from the Crystallography Open Database", "space_group": "P2_1/c", "cell": {"a": 5.788, "b": 7.429, "c": 13.219, "beta": 90}, "sites": [["C", "4e", 0.023, 0.1532, 0.2489], ["C", "4e", 0.0429, 0.1253, 0.1455], ["C", "4e", 0.2009, 0.0908, 0.3102], ["C", "4e", 0.2347, 0.037, 0.1038], ["C", "4e", 0.3942, 0.0034, 0.2683], ["C", "4e", 0.4129, 0.5245, 0.665], ["H", "4e", 0.0737, 0.6661, 0.3972], ["H", "4e", 0.1048, 0.7115, 0.2238], ["H", "4e", 0.1314, 0.1432, 0.4564], ["H", "4e", 0.2426, 0.0193, 0.0343], ["H", "4e", 0.3311, 0.0996, 0.6602], ["H", "4e", 0.4592, 0.0825, 0.8625], ["B", "4e", 0.4435, 0.0125, 0.442], ["N", "4e", 0.2282, 0.0966, 0.4146], ["N", "4e", 0.4606, 0.0441, 0.6532]]}}, "measured": ["Measured at 100 K: a = 5.788 Å, b = 7.429 Å, c = 13.219 Å and β = 90.00° (Alibadi et al., Dalton Transactions, 2009; COD 7001656). The relaxed volume is 4.1% smaller. In the measured cell, the relaxed fractional coordinates put every atom but H within 0.06 Å of its measured place, and every H within 0.23 Å. A measured place of H is often rough, above all where it was found with X-rays, which hardly see H and put it too near the atom that it is bonded to."], "notes_on_the_results": {"notes": ["DFT reaches this structure both by itself and after a learned potential has taken the relaxation's first steps. No distortion of lower symmetry was looked for, except any that an order of spins or orbitals brings, so the crystal may be unstable against one.", "The strongest bonds, judged by their lengths, form separate C₁₂H₁₂B₂N₄ groups, and the shortest contact between those is H–H at 2.24 Å. Between atoms other than H it is C–N at 3.31 Å.", "No moments survive from a start with parallel spins.", "The band gap is indirect, from the zone-boundary point k = (0.5, 0, 0) to Γ. The least direct gap lies at a point near k = (0.11, 0, 0.44). Here k is in the reciprocal axes of the conventional cell."]}, "run_times": {"relaxation_and_ground_state": ["The learned potential PET-MAD, first guess at the structure, which DFT may not use (60 atoms): 49 s on 4 vCPUs (AMD EPYC).", "r²SCAN+rVV10 single point, 2 runs (60 atoms, 16 k-points, spin-polarised): 11 to 31 s each on 16 vCPUs.", "r²SCAN+rVV10 relaxation, 5 runs (60 atoms): from 9 s (12 k-points, 8 steps) to 22 s (16 k-points, 12 steps) on 16 vCPUs (AMD EPYC), summing to 67 s.", "r²SCAN+rVV10 single point with band energies, 2 runs (60 atoms, 16 k-points): 11 s (bands at 30 k-points) and 17 s (bands at 56 k-points) on 16 vCPUs (AMD EPYC).", "Together these used 40 vCPU-minutes."]}}